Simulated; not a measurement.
{"material": "amorphous SiO₂/largely crystalline HfO₂ with an oxide layer of 50% Ge and 50% Nb", "family": "dipole layers between amorphous silica and largely crystalline hafnia", "design": {"dopant": "Nb", "codopant": "Ge", "share": 50}, "added_cations_1e14_per_cm2": {"Ge": 3.63, "Nb": 3.63}, "method": "Learned potentials made this structure. NEP89 quenched the two films, and PET-MAD relaxed them, and then, with every mass set to 25 u, melted the middle of the stack at 5000 K, held it at 3200 K for 4.5 ps, cooled it to 1400 K in 9 ps and then to 100 K, and relaxed it. r²SCAN at 500 eV (PAW, Γ point, dipole correction) then relaxed it for up to 12 steps, towards 0.12 eV/Å. Atoms tagged 0 stayed where the potentials put them, and those tagged 2 moved as one body. The undoped stacks' and crystalline oxides' values were calculated beforehand in the DFT code, with the same PAW files. A threshold shift is the vacuum step of a blank, which is the same stack with a layer of HfO₂, less this stack's.", "check_against_measurements": "This method missed its check: for six elements, differences between mean shifts were 0.32 V off, where 0.25 was allowed and predicting no change gives 0.44. That supports a large change's direction, and not its size. The other quantities are unchecked. No measured shift was compared for Ge. No measured shift was compared for Nb.", "limits": "There is no silicon channel, gate metal or fixed charge, and the layer was put at the interface by hand. The potentials have no explicit long-range electrostatics. PET-MAD's energies favour large dipoles more than r²SCAN's do, so it probably exaggerates differences between layers. The slab's free faces can set its gap. The melt's height is fixed by an assumed volume for each oxide, which the added thickness mostly repeats.", "note": "This is one small glass. Its step scatters from glass to glass by 0.6 to 1.2 V, depending on the layer, so only the mean of many is a prediction. A state's shares are as the DFT code divides it among the atoms, and another division would give other shares.", "zero_of_the_shifts": "The blank only adds HfO₂ to HfO₂, which should shift nothing, yet its vacuum step lies 0.26 ± 0.05 V from that of the stack with no layer, for an unknown cause. So the zero of these shifts is unsure by about that much, and those from the blank were mostly more negative than the measured ones. This layer's mean shift is negative from the blank and positive from the stack with no layer, so the calculation doesn't show which way it moves a threshold.", "threshold_shift_of_all_cells_V": {"mean": -0.135, "standard_error": 0.064, "cells": 125, "mean_from_the_stack_with_no_layer": 0.124}, "r2SCAN": {"vacuum_step_hafnia_less_silica_eV": -1.703, "slab_gap_eV": 3.207, "highest_filled_state_shares": {"O": 0.52, "Si": 0.47, "Hf": 0.0, "Nb": 0.0, "Ge": 0.0}, "lowest_empty_state_shares": {"O": 0.4, "Si": 0.01, "Hf": 0.02, "Nb": 0.55, "Ge": 0.02}, "threshold_shift_V": 0.042, "largest_force_left_eV_per_angstrom": 1.065, "dopants": {"Ge": {"effective_coordination_number": 3.95, "oxygen_bond_angstrom": 1.755, "share_of_its_oxygens_on_Si": 0.36, "share_of_its_oxygens_on_Hf": 0.36}, "Nb": {"effective_coordination_number": 4.55, "oxygen_bond_angstrom": 1.901, "share_of_its_oxygens_on_Si": 0.18, "share_of_its_oxygens_on_Hf": 0.47}}, "Si_O_Si_bridges": 43, "oxygens_on_one_Si": 8, "O_O_bonds": 1}, "structure_from_the_learned_potentials": {"cell_angstrom": [10.5, 10.5, 30.0], "elements": "O O O O O O Si O O O O Si O Si O O O O O O Si Si O O O Si O O Si Si O O Si O O O Si Si O O O Si O Si O Si O O O O O Si Si Si O O Si Si O Si O Si O Si O O O Si O O O Si O Hf Hf O O Hf O Hf Hf O O Hf O O Hf O O O O O Hf Hf Hf O O O O O O Hf O Hf O O O Hf O Hf O Hf Hf Hf O O Hf O O O O O O Hf O O O O O O O O Hf O O O Hf Hf O O Hf Hf O O O O O Nb O O O O Ge Nb Ge O Nb O O Nb Ge O O O O O O Ge O O", "tags": "01110010100100101010101110010100001011001011010001100111001001001101110112221122112222222111111122212222122211122111112121111222112112212122211111111111111111111111111111", "positions_angstrom": [[5.513, 0.102, 5.796], [9.519, 0.722, 10.082], [0.453, 7.01, 11.997], [6.33, 7.224, 10.576], [1.048, 9.253, 6.56], [4.401, 6.578, 8.684], [4.344, 3.545, 9.921], [0.268, 1.223, 5.755], [0.803, 4.637, 13.052], [9.171, 1.807, 7.741], [7.974, 6.078, 5.627], [4.978, 0.683, 10.751], [6.774, 4.021, 6.605], [9.333, 6.546, 8.368], [10.293, 0.606, 12.596], [2.059, 8.61, 8.873], [6.623, 8.583, 12.908], [5.366, 3.629, 8.687], [9.402, 6.63, 9.945], [2.837, 3.448, 9.246], [5.104, 7.672, 9.641], [8.251, 4.642, 6.405], [4.452, 4.777, 10.95], [8.258, 6.695, 12.257], [9.737, 3.344, 14.526], [6.03, 10.327, 8.81], [4.247, 4.987, 6.642], [5.23, 0.2, 12.266], [10.263, 1.562, 8.894], [2.711, 9.268, 10.244], [8.074, 7.434, 7.814], [4.642, 2.486, 6.388], [9.298, 1.867, 6.121], [9.106, 3.44, 5.683], [1.844, 3.182, 14.949], [2.879, 0.58, 6.295], [6.534, 10.182, 13.081], [1.437, 5.724, 12.087], [4.71, 0.629, 8.269], [7.489, 8.835, 5.7], [8.758, 9.879, 17.394], [4.408, 0.924, 6.679], [1.59, 9.644, 11.351], [9.221, 0.027, 11.548], [7.22, 0.104, 7.757], [4.347, 5.254, 12.513], [5.75, 8.758, 8.573], [9.016, 5.047, 7.795], [2.831, 7.26, 6.739], [1.764, 2.23, 11.386], [9.258, 8.924, 11.279], [1.318, 0.357, 6.675], [1.547, 7.996, 7.466], [1.55, 3.372, 10.253], [2.938, 6.106, 12.551], [1.412, 4.927, 10.678], [7.268, 7.373, 6.38], [4.265, 6.544, 7.062], [2.035, 4.926, 17.372], [5.257, 3.793, 7.074], [1.049, 0.831, 8.212], [6.701, 7.166, 12.17], [5.643, 7.14, 6.42], [7.098, 10.354, 6.145], [4.857, 2.278, 10.777], [3.918, 8.224, 10.608], [0.276, 7.023, 7.748], [0.638, 4.15, 14.555], [0.176, 6.564, 18.358], [0.222, 3.004, 9.424], [8.124, 0.929, 5.483], [9.484, 7.333, 11.401], [2.106, 2.177, 17.346], [0.39, 1.9, 24.086], [0.39, 7.155, 24.085], [5.643, 3.053, 24.508], [10.09, 1.629, 18.496], [5.751, 3.507, 19.216], [9.144, 8.304, 24.509], [9.141, 9.74, 22.981], [0.249, 0.638, 20.304], [9.007, 10.037, 20.78], [2.135, 8.302, 24.511], [7.39, 7.156, 24.09], [7.39, 0.65, 22.5], [3.89, 0.65, 22.498], [2.14, 4.489, 22.988], [5.641, 8.304, 24.517], [9.141, 5.862, 24.458], [5.54, 4.745, 20.891], [4.076, 2.362, 18.964], [2.073, 7.201, 20.313], [5.585, 8.778, 18.994], [2.234, 8.684, 18.973], [7.364, 0.907, 20.415], [9.145, 4.786, 20.924], [7.394, 3.377, 22.693], [3.89, 5.902, 22.503], [0.393, 5.893, 22.505], [0.516, 0.631, 15.921], [0.392, 3.367, 22.696], [3.89, 7.153, 24.089], [5.637, 0.612, 24.455], [2.139, 9.738, 22.979], [3.764, 9.953, 18.981], [0.39, 8.617, 22.686], [2.143, 5.86, 24.459], [5.642, 4.493, 22.984], [4.424, 2.117, 15.565], [3.822, 0.933, 20.369], [7.368, 7.881, 18.908], [5.64, 9.741, 22.985], [9.144, 4.491, 22.987], [7.484, 6.36, 20.43], [5.645, 7.313, 20.635], [0.409, 4.145, 19.222], [2.341, 3.463, 18.883], [5.777, 9.969, 20.73], [2.138, 3.049, 24.516], [2.25, 7.735, 17.101], [3.891, 3.376, 22.699], [3.47, 10.427, 16.193], [2.276, 4.722, 20.844], [3.967, 6.128, 20.453], [4.002, 4.914, 18.812], [9.139, 0.61, 24.453], [3.891, 8.624, 22.7], [0.39, 0.643, 22.501], [1.946, 1.908, 20.247], [9.129, 4.288, 17.066], [7.389, 5.903, 22.505], [2.361, 0.737, 13.755], [9.277, 8.251, 18.395], [9.141, 3.052, 24.513], [5.638, 5.862, 24.458], [4.076, 7.375, 18.739], [7.391, 1.906, 24.082], [0.431, 5.863, 20.348], [7.39, 8.624, 22.698], [2.139, 0.608, 24.452], [3.889, 1.902, 24.084], [9.02, 3.449, 19.294], [2.08, 9.968, 20.87], [9.336, 7.245, 20.348], [6.09, 0.163, 18.054], [9.01, 7.221, 16.663], [5.626, 6.198, 12.845], [2.272, 1.405, 15.679], [7.794, 0.352, 12.262], [0.434, 9.526, 18.878], [5.669, 2.004, 20.774], [7.381, 2.299, 18.921], [9.635, 0.795, 16.997], [5.348, 10.349, 16.344], [8.451, 3.328, 15.669], [0.474, 5.542, 15.402], [5.17, 3.785, 15.417], [4.301, 5.596, 15.776], [7.434, 4.886, 19.114], [3.311, 6.201, 17.211], [1.511, 0.701, 12.283], [3.498, 0.185, 10.274], [8.319, 1.715, 16.256], [7.01, 3.776, 14.822], [6.342, 10.499, 14.657], [5.744, 3.803, 17.179], [9.157, 2.062, 20.774], [10.045, 5.859, 16.831], [4.418, 4.069, 13.57], [5.376, 8.604, 16.786]]}, "structure_after_r2SCAN": {"cell_angstrom": [10.5, 10.5, 30.0], "elements": "O O O O O O Si O O O O Si O Si O O O O O O Si Si O O O Si O O Si Si O O Si O O O Si Si O O O Si O Si O Si O O O O O Si Si Si O O Si Si O Si O Si O Si O O O Si O O O Si O Hf Hf O O Hf O Hf Hf O O Hf O O Hf O O O O O Hf Hf Hf O O O O O O Hf O Hf O O O Hf O Hf O Hf Hf Hf O O Hf O O O O O O Hf O O O O O O O O Hf O O O Hf Hf O O Hf Hf O O O O O Nb O O O O Ge Nb Ge O Nb O O Nb Ge O O O O O O Ge O O", "tags": "01110010100100101010101110010100001011001011010001100111001001001101110112221122112222222111111122212222122211122111112121111222112112212122211111111111111111111111111111", "positions_angstrom": [[5.513, 0.102, 5.796], [9.54, 0.67, 10.082], [0.372, 6.846, 12.153], [6.35, 7.154, 10.533], [1.048, 9.253, 6.56], [4.401, 6.578, 8.684], [4.347, 3.549, 9.906], [0.268, 1.223, 5.755], [1.078, 4.491, 13.259], [9.171, 1.807, 7.741], [7.974, 6.078, 5.627], [4.974, 0.69, 10.765], [6.774, 4.021, 6.605], [9.333, 6.546, 8.368], [10.302, 0.574, 12.587], [2.059, 8.61, 8.873], [6.581, 8.54, 12.815], [5.366, 3.629, 8.687], [9.441, 6.615, 9.955], [2.837, 3.448, 9.246], [5.129, 7.656, 9.619], [8.251, 4.642, 6.405], [4.446, 4.825, 10.882], [8.233, 6.627, 12.259], [9.437, 3.383, 14.241], [6.03, 10.327, 8.81], [4.247, 4.987, 6.642], [5.248, 0.234, 12.297], [10.263, 1.562, 8.894], [2.74, 9.218, 10.233], [8.074, 7.434, 7.814], [4.642, 2.486, 6.388], [9.298, 1.867, 6.121], [9.106, 3.44, 5.683], [1.273, 2.778, 15.234], [2.879, 0.58, 6.295], [6.533, 10.118, 13.06], [1.437, 5.634, 12.204], [4.71, 0.629, 8.269], [7.489, 8.835, 5.7], [8.491, 9.607, 17.164], [4.408, 0.924, 6.679], [1.6, 9.538, 11.351], [9.227, -0.031, 11.538], [7.22, 0.104, 7.757], [4.31, 5.31, 12.417], [5.75, 8.758, 8.573], [9.016, 5.047, 7.795], [2.831, 7.26, 6.739], [1.816, 2.164, 11.405], [9.303, 8.861, 11.334], [1.318, 0.357, 6.675], [1.547, 7.996, 7.466], [1.57, 3.324, 10.271], [2.924, 6.167, 12.523], [1.39, 4.828, 10.813], [7.268, 7.373, 6.38], [4.265, 6.544, 7.062], [1.549, 4.532, 17.337], [5.257, 3.793, 7.074], [1.049, 0.831, 8.212], [6.695, 7.109, 12.121], [5.643, 7.14, 6.42], [7.098, 10.354, 6.145], [4.839, 2.29, 10.786], [3.964, 8.21, 10.61], [0.276, 7.023, 7.748], [0.403, 3.982, 14.578], [-0.274, 6.348, 18.317], [0.222, 2.976, 9.479], [8.124, 0.929, 5.483], [9.484, 7.258, 11.432], [2.514, 1.834, 17.531], [-0.132, 1.519, 24.017], [-0.131, 6.774, 24.015], [5.121, 2.672, 24.438], [9.823, 1.356, 18.403], [5.301, 3.225, 19.029], [8.622, 7.923, 24.44], [8.619, 9.358, 22.911], [-0.266, 0.266, 20.241], [8.453, 9.667, 20.562], [1.613, 7.921, 24.441], [6.868, 6.775, 24.02], [6.868, 0.269, 22.43], [3.368, 0.269, 22.428], [1.619, 4.108, 22.918], [5.119, 7.923, 24.448], [8.619, 5.481, 24.388], [5.082, 4.373, 20.791], [3.579, 1.768, 18.579], [1.61, 6.816, 20.269], [5.107, 8.347, 19.067], [1.731, 8.275, 18.908], [6.828, 0.512, 20.248], [8.614, 4.42, 20.837], [6.872, 2.996, 22.624], [3.368, 5.52, 22.433], [-0.128, 5.512, 22.436], [0.63, 0.282, 16.157], [-0.13, 2.986, 22.626], [3.368, 6.771, 24.02], [5.116, 0.231, 24.385], [1.617, 9.356, 22.91], [3.293, 9.513, 18.86], [-0.132, 8.236, 22.617], [1.621, 5.479, 24.39], [5.12, 4.112, 22.914], [3.927, 2.189, 15.214], [3.281, 0.45, 20.302], [6.892, 7.476, 18.891], [5.118, 9.36, 22.916], [8.622, 4.11, 22.917], [7.004, 5.963, 20.386], [5.152, 6.942, 20.635], [-0.103, 3.896, 19.17], [1.756, 3.221, 18.965], [5.184, 9.615, 20.733], [1.616, 2.668, 24.446], [1.832, 7.38, 17.027], [3.369, 2.994, 22.629], [3.747, 10.374, 16.084], [1.786, 4.337, 20.78], [3.498, 5.732, 20.414], [3.483, 4.463, 18.796], [8.617, 0.229, 24.384], [3.369, 8.243, 22.631], [-0.132, 0.262, 22.432], [1.5, 1.536, 20.146], [8.793, 3.994, 16.957], [6.867, 5.522, 22.436], [2.3, 0.553, 13.712], [8.755, 7.98, 18.34], [8.619, 2.671, 24.443], [5.117, 5.481, 24.388], [3.633, 6.934, 18.666], [6.869, 1.525, 24.013], [-0.114, 5.594, 20.324], [6.868, 8.243, 22.629], [1.617, 0.226, 24.382], [3.368, 1.521, 24.014], [8.539, 3.089, 19.198], [1.593, 9.59, 20.78], [8.84, 6.903, 20.323], [5.969, -0.356, 18.299], [8.5, 6.909, 16.629], [5.613, 6.17, 12.836], [2.278, 1.115, 15.502], [7.812, 0.291, 12.285], [-0.037, 9.178, 18.828], [5.0, 1.647, 20.423], [6.901, 1.96, 18.763], [9.533, 0.465, 16.895], [5.516, 9.913, 16.397], [8.276, 3.068, 15.478], [0.154, 5.374, 15.41], [4.877, 3.707, 15.225], [3.851, 5.396, 15.682], [6.953, 4.523, 19.001], [2.833, 5.817, 17.152], [1.488, 0.613, 12.168], [3.484, 0.161, 10.323], [8.379, 1.417, 15.964], [6.742, 3.455, 14.804], [6.352, 10.298, 14.675], [5.246, 3.603, 17.057], [8.636, 1.679, 20.62], [9.628, 5.616, 16.783], [4.303, 4.068, 13.414], [5.232, 8.212, 16.752]]}, "run_times": ["melt and quench of 2 cells with the learned potential PET-MAD, 64 runs (170 atoms): 2,487 to 5,472 s each on 4 vCPUs (AMD EPYC, Intel Xeon).", "r²SCAN relaxation, 128 runs (170 atoms): 121 to 1,749 s each on 16 vCPUs (AMD EPYC, Intel Xeon).", "HSE06 single point, 4 runs (170 atoms): 461 to 986 s each on 16 vCPUs (AMD EPYC, Intel Xeon)."]}